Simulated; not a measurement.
{"formula": "LaIrIn5", "space_group": "P4/mmm", "property": "orbital make-up of the electronic states", "method": {"name": "r²SCAN, with Löwdin's projections of the states", "program": "our DFT code", "known_error": "In our tests on 61 crystals, our DFT code and VASP agreed within 0.05 eV on a centre and 1 point on a share nine times in ten, but another choice of orbitals often changes a share by 10 to 60% of itself, and typically moves a centre by 0.1 eV, or by 0.3 for an early metal's d and 0.7 for a metal's p."}, "notes": ["Our DFT code projects the states on free atoms' orbitals, made orthogonal by Löwdin's method, and our own script averages over energy, so counts and shares are approximate.", "A shell's centre is the mean energy of the middle 80% of its filled states, over all its element's atoms, and its marks are the means around their 10% and 90% points. Its count includes its share of the bonds, so a formally empty shell has one too.", "Energies are from the Fermi level, and states are counted down to −12 eV, or −17 for La 5d, In 5s and In 5p. A shell may have gaps between its marks, so its centre is a mean and needn't be a level. Weight in a distant band can pull a mark far out, and the centre too.", "Densities of states are of both spins, and are converged to about 5%, except beside narrow peaks and in dips. Those at the Fermi level are averaged over about 0.1 eV, so beside a steep edge they take in its tail.", "The rest of the states lies in shells that aren't named, such as most elements' outer s, or in no orbital, as between the atoms. Most metals' empty p shells aren't projected on, so their neighbours' counts and shares take in part of that weight.", "The d shell of La is wide enough to take in part of the neighbours' states, so its weight in the filled states and at the Fermi level can be too high.", "The f shell of La is empty in the free atom, so its count is mixed in from other states, and its weight in the filled states and at the Fermi level depends much on the projection.", "These states are calculated without spin–orbit coupling, which would split In 5p and Ir 5d."], "values": {"filled_shells": {"La 5d": {"electrons_per_atom": 2.5, "centre_eV": -2.42, "lower_mark_eV": -6.1, "upper_mark_eV": -0.6}, "La 4f": {"electrons_per_atom": 0.2, "centre_eV": -1.26, "lower_mark_eV": -4.0, "upper_mark_eV": -0.1}, "Ir 5d": {"electrons_per_atom": 8.1, "centre_eV": -2.6, "lower_mark_eV": -4.4, "upper_mark_eV": -1.2}, "In 5s": {"electrons_per_atom": 1.1, "centre_eV": -5.66, "lower_mark_eV": -8.3, "upper_mark_eV": -2.4}, "In 5p": {"electrons_per_atom": 1.9, "centre_eV": -3.13, "lower_mark_eV": -7.1, "upper_mark_eV": -0.8}}, "states_at_the_fermi_level_per_eV_per_atom": 0.33, "mean_states_per_eV_per_atom_in_ranges_from_the_fermi_level": {"−1.5 to 0 eV": 0.5, "−0.3 to 0 eV": 0.32, "0 to 0.3 eV": 0.34, "0 to 1.5 eV": 0.42}, "shares_at_the_fermi_level_percent": {"In 5p": 47, "La 5d": 16, "Ir 5d": 14, "In 5s": 12, "La 4f": 6, "the rest": 4}, "states_at_the_fermi_level_per_eV_per_atom_of_its_element": {"La 5d": 0.37, "La 4f": 0.14, "Ir 5d": 0.33, "In 5s": 0.054, "In 5p": 0.22}}, "structure": {"cell": {"a": 4.716, "c": 7.621}, "sites": [["La", "1a", 0, 0, 0], ["Ir", "1b", 0, 0, 0.5], ["In", "1c", 0.5, 0.5, 0], ["In", "4i", 0, 0.5, 0.3076]], "relaxed_in": "r²SCAN", "starting_structure": "a calculated one from the Materials Project"}, "ground_state": {"method": "r²SCAN", "program": "our DFT code", "energy_above_hull_meV_per_atom": 0, "magnetic_order": "none"}, "notes_on_the_results": {"notes": ["Within 1.5 eV of the Fermi level the density of states, per eV and atom and averaged over about 0.1 eV, is highest (0.92) at the lower end of that range. Within 1.5 eV of the Fermi level it is lowest (0.31) at +0.05 eV."]}, "run_times": {"this_property": ["Our DFT code, r²SCAN single point with density of states (7 atoms, 320 k-points, 1,764-point k-mesh for the density of states): 20 s on 4 vCPUs (AMD EPYC)."]}}